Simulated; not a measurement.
{"formula": "K3ScNp2Te6", "space_group": "C2/m", "property": "Mössbauer parameters", "of": {"nucleus": "237Np"}, "method": {"name": "r²SCAN+rVV10", "program": "dft", "known_error": "In our tests its isomer shifts missed 6 measured ones by 6 mm/s on average, of a range of 92."}, "notes": ["The parameters are for atoms at rest. They are calculated with harder PAW data than usual. Velocities are for the γ ray of 59.54 keV. The coupling is eQVzz, for the ground level's tabulated quadrupole moment Q of +3886 mb (Stone, IAEA, INDC(NDS)-0833, 2021).", "The isomer shift is against NpAl₂, from the density at the nucleus by a straight line that is fitted to the measured shifts of 6 sites. So few sites, of which only one is in a metal, make the known error itself unsure. The one of Np(VI) was missed by 16 mm/s when it was left out of the fit. We haven't compared this nucleus's calculated couplings with measured ones.", "Spin–orbit coupling is left out, which can move the gradients at and beside Np and Te. In our tests it moved some heavy elements' by next to nothing, and Bi's in Bi₂Se₃ by over half.", "The gradients are those of the magnetic state, whose order, uneven filling of the orbitals or slight distortion can give a site a gradient or an asymmetry that the structure's symmetry forbids.", "The remaining notes are on the crystal's structure and ground state.", "A partly filled 5f shell has several states in r²SCAN, and a calculation can end in one that is up to 0.1 eV per atom above the lowest, with another gap and another ranking of the magnetic orders.", "The ground state's moments on neptunium are the spins alone, without the orbital moments that spin–orbit coupling brings. The real moments on neptunium, and their order, may be quite different, or they may vanish.", "With moments on an open 5f shell, the gap in r²SCAN+rVV10 was typically one to two thirds of HSE06's in our tests, both without spin–orbit coupling, which may narrow them.", "With spin–orbit coupling a gap in r²SCAN+rVV10 is usually too narrow, so it needn't be nearer the real one than the gap without.", "r²SCAN+rVV10 can choose the wrong magnetic order, or give one to a crystal that really has none."], "caution": "The crystal's structure or ground state is in some doubt; see the notes after the results.", "structure": {"cell": {"a": 7.764, "b": 13.479, "c": 8.494, "beta": 107.91}, "sites": [["K", "2a", 0, 0, 0], ["K", "4g", 0, 0.3278, 0], ["Sc", "2d", 0, 0.5, 0.5], ["Np", "4h", 0, 0.1655, 0.5], ["Te", "4i", 0.2548, 0, 0.7126], ["Te", "8j", 0.2279, 0.3418, 0.7102]], "relaxed_in": "r²SCAN+rVV10", "starting_structure": "a calculated one from the Alexandria database"}, "values": {"sites": {"Np": {"isomer_shift_mm_per_s": 24, "quadrupole_coupling_mm_per_s": null}}}, "ground_state": {"method": "r²SCAN+rVV10", "program": "dft", "energy_above_hull_meV_per_atom": 0, "magnetic_order": "antiferromagnetic"}, "notes_on_the_results": {"notes": ["At Np the calculation gives a quadrupole coupling eQVzz of +8.76 mm/s, from Vzz = +4.48 at 61° to its shortest bond (to Te) and η = 0.81, with Vzz in 10²¹ V/m².", "No quadrupole coupling is given as a value, since the f shell may be partly filled, and this calculation can't be relied on for which of its orbitals are filled.", "No hyperfine field is given, since at Np it usually comes mostly from the 5f electrons' orbital moment, which needs spin–orbit coupling.", "The remaining notes are on the crystal's structure and ground state.", "In its magnetic order, a distortion strains the crystal by up to 0.3%, which is averaged out in the structure that is given.", "The ground state's band edges weren't searched for again with spin–orbit coupling, so its gap with that may be too wide."]}, "run_times": {"this_property": ["r²SCAN+rVV10 single point with electric field gradients (24 atoms, 72 k-points, spin-polarised, 800 eV cutoff): 8.7 min on 32 vCPUs (Intel Xeon)."]}}